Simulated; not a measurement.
{"formula": "NaOsF6", "space_group": "Fm-3m", "property": "magnetocrystalline anisotropy and orbital moments", "method": {"name": "r²SCAN with spin–orbit coupling, in the projected form, by second variation", "program": "dft", "known_error": "On insulators with first-row d³ or high-spin d⁵ ions in our tests, it missed the measured anisotropy by up to 0.35 meV per magnetic atom. On eight of those in the DFT code, second variation missed by up to 0.13 meV, which was half of that crystal's measured value, and gave the wrong sign for one with a tiny anisotropy. r²SCAN has no unique form for spins that can tilt. On 60 random magnets with small cells, in the DFT code but with older PAW data and coarser k-meshes, the spin–orbit part in its multicollinear form, which we trust less, differed from the projected form's by a median of 21%, and had the other sign for 6. In the projected form, second variation came within 10% of self-consistent runs for 56 of the 58 of those that had both."}, "notes": ["These values belong to the calculated collinear order, which may well not be the real one, and another order would have others.", "With so heavy an element, second variation can be a third off a self-consistent result.", "With 4d and 5d ions we have set three insulators against measurements, whose sizes are uncertain by a factor of two or three. For SrRu₂O₆ and NaOsO₃ r²SCAN gave the measured easy axis, but a smaller size, by up to about five times, or fifteen with canting left out. For (NH₄)₂ReF₆, with rubidium standing in for its ammonium, it gave about twice the size that a powder's susceptibility suggests, and the other sign.", "The anisotropy is for 0 K, and includes the dipolar energy. We haven't tested the orbital moments against measurements.", "The remaining notes are on the crystal's structure and ground state.", "With spin–orbit coupling a gap in r²SCAN is usually too narrow, so it needn't be nearer the real one than the gap without.", "The magnetic orders were compared without spin–orbit coupling, which is strong on Os, and can change which is lowest.", "r²SCAN can choose the wrong magnetic order, or give one to a crystal that really has none."], "caution": "The crystal's structure or ground state is in some doubt; see the notes after the results.", "values": {"anisotropy_constant_MJ_per_m3": -0.097, "anisotropy_energy_meV_per_magnetic_atom": -0.087, "easy_plane_at_right_angles_to": "c", "direction_is_clear_of_the_known_error": false, "orbital_moments_μB": {"spins along c": {"Os": -0.132, "F": 0.01}, "spins along [110]": {"Os": -0.138, "F": 0.01}}}, "structure": {"cell": {"a": 8.307}, "sites": [["Na", "4a", 0, 0, 0], ["Os", "4b", 0.5, 0.5, 0.5], ["F", "24e", 0.273, 0, 0]], "relaxed_in": "r²SCAN", "starting_structure": "a calculated one, made by putting other elements into a structure from the Materials Project or the Crystallography Open Database and relaxing it with the learned potential PET-OMat"}, "ground_state": {"method": "r²SCAN", "program": "dft", "energy_above_hull_meV_per_atom": 7, "magnetic_order": "antiferromagnetic"}, "notes_on_the_results": {"notes": ["In the calculated order, spins are opposed in 2/3 of the Os–Os pairs at 5.87 Å and in none at 8.31 Å. The real crystal's pattern can be another.", "Spin–orbit coupling is added to the collinear state by second variation. In r²SCAN the spin moments within atomic spheres are Os ±1.43, F ±0.12 μB. Without spin–orbit coupling, and on a rough k-mesh, the gap is about 2.1 eV.", "The spins come out lying in the plane at right angles to c. Along c they cost 0.087 meV per magnetic atom more, so K = −0.097 MJ/m³. Within the plane, [110] is easier than a by 0.146 meV per magnetic atom. In our tests on insulators semilocal functionals have missed by as much as this K, so which direction is easiest is in some doubt. The order has less symmetry than the crystal, and this is for the domain whose spins are reversed by the shortest step along [011] and kept by that along [110].", "In meV per magnetic atom, the energy along [110] less that along c is made of −0.075 from spin–orbit coupling in second variation and −0.011 from the dipolar fields between the atoms (without a sample's shape). Half the change in each element's spin–orbit energy is Na +0.000, Os −0.227, F +0.003. That splits what two elements cause together equally between them, and would add up to the first part if second order were exact. Here the shares add up to −0.224, which is far from it, so they are at best a rough guide to which element causes the anisotropy.", "Orbital moments are means over a site's atoms, projected on orthogonalised (Löwdin) atomic orbitals, in second variation, and positive where parallel to the atom's spin.", "The dipolar part is summed over the spin density of the run without spin–orbit coupling. It leaves out each atom's field on itself, taking an atom to be all the points that lie nearest to it.", "In its projected form, r²SCAN sees the spin density only along the direction that is being tested, so a tilt of the spins away from that direction has no exchange field.", "By the DFT code's own check, second variation's spin–orbit part may be off even in sign, through terms of higher order in the coupling or too coarse a k-mesh.", "The finest k-mesh has 256 points, with a smearing of 0.05 eV. The directions are compared by their free energies at that smearing. The PAW data and the cutoff, of 627 eV, are the defaults of the DFT code.", "The remaining notes are on the crystal's structure and ground state.", "The crystal lies 7 meV per atom above another structure of this formula, one built by analogy with a form of LiOsF₆, in space group R-3.", "Without a U, the gap in r²SCAN of a compound with moments on an open d shell can be several times too narrow."]}, "run_times": {"this_property": ["r²SCAN single point (16 atoms, 32 k-points, spin-polarised): 12 s on 4 vCPUs (Intel Xeon).", "NumPy and SciPy, dipolar sum over the spin density: 10 s on 4 vCPUs (Intel Xeon).", "r²SCAN single point with force-theorem magnetic anisotropy, continued from the converged state, 2 runs (16 atoms, 32 k-points, spin-polarised): 44 s and 94 s (256-point k-mesh for the non-self-consistent bands) on 4 vCPUs (Intel Xeon).", "Together these used 11 vCPU-minutes."]}}